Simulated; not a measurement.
{"step": "CH3C(CH)CH3* → CH3C(C)CH3* + H*", "face": "Mo₅Si₃(110)", "about": "Part of a network of reactions for the thermal atomic layer deposition of Mo5Si3 on itself. The slab was cut from the crystal at rev-vdW-DF2's lattice (a = 9.661, c = 4.905 Å), and is 6.8 Å thick, with its lowest 39% of atoms held and Si outermost. In rev-vdW-DF2 it had the lowest surface energy of 18 endings of 3 low-index faces that aren't polar, each in its smallest cell, at chemical potentials midway between those of the film's equilibria with its two neighbouring solids. In rev-vdW-DF2's tests of this slab with Cl, CO and an adatom, a finer k-mesh than the energies' moved an energy of adsorption by up to 0.01 eV (0.7%), a wider cell (where the site was the same) by 0.010 eV (0.5%), and more held layers by 0.11 eV (5.8%), where the percentages are of those energies' mean size.", "method": "Plane-wave PAW DFT in our DFT code. rev-vdW-DF2 made the structures and vibrations, from starts that learned potentials proposed, and r²SCAN+rVV10, optB88-vdW and RPBE are single points on those structures. optB88-vdW is close kin to rev-vdW-DF2, so their agreement shows little, and RPBE has no dispersion, so it binds large fragments too weakly. A star marks what is adsorbed. Each fragment is alone in its cell on a clean face, where a film that grows is crowded and rough. Energies are electronic, with no zero-point energy unless they say so. The slab is Mo30Si24, with its lowest 21 atoms held, in a cell of 1.01 nm² by 25 Å, with a dipole correction. Its k-mesh is 2×2 shifted for structures and 3×3 for energies, which are extrapolated from a Gaussian smearing of 0.2 eV. Each energy had a search for lower electronic states. rev-vdW-DF2's also tested for a magnet, and the other methods have spin only where it found one. Wavenumbers are with the slab held still, so by the reduced mass the stretch of a bond to one of its atoms is too low, by up to about half where that atom is much the lighter. Reactants and products are each at their lowest found, and apart, from runs that aren't among those timed here. Atoms count as bonded within 1.22 times the sum of their covalent radii plus 0.1 Å, and hollows of different stacking aren't told apart.", "search": "The learned potential PET-MAD began 18 scans and 40 guesses with the bonds half made, and refined the lowest, which it also tried at 24 other places. Another learned potential climbed from 32 copies of the lowest tops. DFT tried 4 of the lowest paths, and a lower one may exist. Moves between sites and conformers are taken to be faster than the step. One calculator jumped between all these structures, which is the likely cause of any warning on its trajectory's energy.", "known_errors": ["Against 15 barriers of small molecules on Ru, Rh, Ir and NiAl, derived from measurements (three are those of functionals that match molecular beams, one of them RPBE), the mean absolute error was 0.41 eV (46% of the mean size) in rev-vdW-DF2, 0.50 (55%) in r²SCAN+rVV10, 0.35 (39%) in optB88-vdW and 0.16 (18%) in RPBE. On average rev-vdW-DF2 put the 7 from the gas 0.56 eV (77%) too low, the 5 splittings on the surface 0.29 eV (31%) too low and the 3 recombinations 0.28 eV (22%) too high. In rev-vdW-DF2, 29 differences between them of over 0.2 eV (0.87 on average) were 58% off, and 86% had the right sign. So rev-vdW-DF2 missed our pass mark (0.2 eV and 25%, with differences under 50% off and 85% right in sign). RPBE met it. Trends between faces are barely tested. No measured case had a halogen, a precursor or a large ligand, or was on Mo or a silicide.", "A random 162 steps were searched again on PET-MAD alone, about three times as hard and from another seed. In rev-vdW-DF2 its top was over 0.1 eV lower (about 14% of a typical barrier) in 24, and that much higher in 11. Only 10 of the lower ones were converged saddles that lead to the products, and those were at most 0.5 eV lower.", "As a test of the program alone, VASP made r²SCAN+rVV10 single points on the same structures for 1099 steps of smaller fragments without spin. Its barriers differed from our DFT code's by a mean 0.004 eV (0.6% of their mean size), and by at most 0.03."], "outcome": "The top is a saddle that was converged on DFT's forces, with a negative curvature along its mode. DFT relaxations from its two sides gave the structures before and after it. Those could stop at 0.05 eV/Å, so either may be a shelf and no true minimum.", "top_above_the_reactants_eV": {"rev-vdW-DF2": 0.74, "r²SCAN+rVV10": 0.8, "optB88-vdW": 0.8, "RPBE": 0.91, "range": "0.17 eV, 21% of their mean size (0.06 eV without RPBE)"}, "reaction_energy_eV": {"rev-vdW-DF2": -0.29, "r²SCAN+rVV10": -0.36, "optB88-vdW": -0.29, "RPBE": -0.21, "range": "0.15 eV, 52% of their mean size (0.07 eV without RPBE)", "signs": "agree"}, "rates": {"about": "By transition-state theory, at kT/h over the highest in free energy of the top and the two sides, with no tunnelling, diffusion or count of equivalent paths. Where two fragments meet, a constant is per site, and is to be multiplied by both coverages. The adsorbate's atoms vibrate harmonically on a rigid slab, with imaginary modes and those under 50 cm⁻¹ raised to that, which understates the entropy of what is loosely bound.", "°C": [200, 300, 400], "forward": {"rev-vdW-DF2_zero_point_change_to_the_top_eV": -0.15, "rev-vdW-DF2_prefactor_over_the_top_at_300_°C_per_s": "3.2e+13", "log10_rate_constant_per_s": {"rev-vdW-DF2": [7.2, 8.4, 9.2], "r²SCAN+rVV10": [6.5, 7.8, 8.7], "optB88-vdW": [6.5, 7.8, 8.7], "RPBE": [5.3, 6.8, 7.9], "range": [1.9, 1.6, 1.3], "range_without_RPBE": [0.7, 0.6, 0.5]}}, "backward": {"rev-vdW-DF2_zero_point_change_to_the_top_eV": -0.06, "rev-vdW-DF2_prefactor_over_the_top_at_300_°C_per_s": "1.9e+13", "log10_rate_constant_per_s": {"rev-vdW-DF2": [2.9, 4.8, 6.1], "r²SCAN+rVV10": [1.5, 3.6, 5.1], "optB88-vdW": [2.2, 4.2, 5.6], "RPBE": [1.9, 3.9, 5.4], "range": [1.4, 1.2, 1.0], "range_without_RPBE": [1.4, 1.2, 1.0]}}}, "in_rev-vdW-DF2": {"apart": {"CH3C(CH)CH3*": "C to 1 Mo and 1 Si; C to 1 Si", "CH3C(C)CH3*": "C to 1 Mo and 2 Si; C to 1 Mo", "H*": "H to 2 Mo"}, "along_the_path": {"before": {"eV_against_the_top_on_the_structures_mesh": -0.27, "parting_C1–H2_Å": 1.18, "bonded": "C to 2 Mo and 1 Si; H to 1 Mo; C to 1 Mo"}, "top": {"eV_against_the_top_on_the_structures_mesh": 0.0, "parting_C1–H2_Å": 1.58, "bonded": "C to 2 Mo and 1 Si; H to 1 Mo"}, "after": {"eV_against_the_top_on_the_structures_mesh": -0.12, "parting_C1–H2_Å": 2.11, "bonded": "C to 2 Mo and 1 Si; H to 1 Mo and 1 Si"}}, "at_the_top": {"bonds_to_the_slab_Å": {"C1–Si(s)": [1.92], "C1–Mo(s)": [2.17, 2.25], "H2–Mo(s)": [1.81]}, "own_bonds_Å": {"C1–C3": 1.39, "C3–C4": 1.5, "C3–C8": 1.51}, "bader_charge_e": -1.13, "bader_charges_e": {"C1": -1.07, "C3": -0.03, "C4": 0.01, "C8": 0.01}, "work_function_eV": {"clean": 4.92, "with_it": 4.26}, "d_band_centre_of_the_bonded_atoms_when_clean_eV": -0.32, "largest_move_of_a_slab_atom_Å": 0.15, "wavenumbers_cm-1": "845i 84 91 155 164 216 238 282 365 424 522 580 668 830 908 937 1027 1046 1180 1338 1347 1388 1401 1410 1425 1469 1545 2904 2910 2968 2971 3021 3025", "structure_Å": "C1 0.00 0.00 0.39; H2 -0.97 -1.24 0.57; C3 0.68 0.26 1.58; C4 0.45 1.51 2.38; H5 -0.21 1.24 3.22; H6 -0.06 2.29 1.80; H7 1.37 1.92 2.81; C8 1.37 -0.83 2.35; H9 1.49 -1.75 1.77; H10 0.77 -1.06 3.25; H11 2.36 -0.50 2.71; Si(s) -1.02 1.10 -0.81; Mo(s) 1.80 0.37 -0.90; Mo(s) -0.11 -1.70 -0.95"}}, "run_times": ["a search for a fragment's poses with the learned potential PET-MAD (65 atoms): 702 s on 16 vCPUs (Intel Xeon).", "a search for a step's saddles with the learned potential PET-MAD (65 atoms): 509 s on 16 vCPUs (AMD EPYC).", "rev-vdW-DF2 search for a saddle and its ends in our DFT code, with the learned potential PET-MAD choosing the steps, 2 runs (65 atoms): 362 to 370 s each on 16 vCPUs (AMD EPYC, Intel Xeon).", "rev-vdW-DF2 relaxation of a slab in our DFT code (54 atoms): 20 s on 16 vCPUs (AMD EPYC).", "rev-vdW-DF2 single point on a slab in our DFT code, with a search for lower electronic states, 3 runs (54 to 65 atoms): 17 to 198 s each on 16 vCPUs (AMD EPYC, Intel Xeon).", "r²SCAN+rVV10 single point on a slab in our DFT code, with a search for lower electronic states, 2 runs (54 to 65 atoms): 51 to 133 s each on 16 vCPUs (AMD EPYC).", "optB88-vdW single point on a slab in our DFT code, with a search for lower electronic states, 2 runs (54 to 65 atoms): 37 to 41 s each on 16 vCPUs (AMD EPYC, Intel Xeon).", "RPBE single point on a slab in our DFT code, with a search for lower electronic states, 2 runs (54 to 65 atoms): 24 to 41 s each on 16 vCPUs (AMD EPYC, Intel Xeon).", "searches for saddles and their ends with a learned potential, and not DFT (65 atoms): 22 s on one shared H100.", "rev-vdW-DF2 force constants of an adsorbate by finite differences in our DFT code, 2 runs (65 atoms): 284 to 342 s each on 16 vCPUs (AMD EPYC)."]}